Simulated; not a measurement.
{"material": "amorphous SiO₂/largely crystalline HfO₂ with an oxide layer of 75% Ce and 25% Ga", "family": "dipole layers between amorphous silica and largely crystalline hafnia", "design": {"dopant": "Ce", "codopant": "Ga", "share": 25}, "added_cations_1e14_per_cm2": {"Ce": 5.44, "Ga": 1.81}, "method": "Learned potentials made this structure. NEP89 quenched the two films, and PET-MAD relaxed them, and then, with every mass set to 25 u, melted the middle of the stack at 5000 K, held it at 3200 K for 4.5 ps, cooled it to 1400 K in 9 ps and then to 100 K, and relaxed it. r²SCAN at 500 eV (PAW, Γ point, dipole correction) then relaxed it for up to 12 steps, towards 0.12 eV/Å. Atoms tagged 0 stayed where the potentials put them, and those tagged 2 moved as one body. The undoped stacks' and crystalline oxides' values were calculated beforehand in the DFT code, with the same PAW files. A threshold shift is the vacuum step of a blank, which is the same stack with a layer of HfO₂, less this stack's.", "check_against_measurements": "This method missed its check: for six elements, differences between mean shifts were 0.32 V off, where 0.25 was allowed and predicting no change gives 0.44. That supports a large change's direction, and not its size. The other quantities are unchecked. No measured shift was compared for Ce. No measured shift was compared for Ga.", "limits": "There is no silicon channel, gate metal or fixed charge, and the layer was put at the interface by hand. The potentials have no explicit long-range electrostatics. PET-MAD's energies favour large dipoles more than r²SCAN's do, so it probably exaggerates differences between layers. The slab's free faces can set its gap. The melt's height is fixed by an assumed volume for each oxide, which the added thickness mostly repeats.", "note": "This is one small glass. Its step scatters from glass to glass by 0.6 to 1.2 V, depending on the layer, so only the mean of many is a prediction. A state's shares are as the DFT code divides it among the atoms, and another division would give other shares.", "zero_of_the_shifts": "The blank only adds HfO₂ to HfO₂, which should shift nothing, yet its vacuum step lies 0.26 ± 0.05 V from that of the stack with no layer, for an unknown cause. So the zero of these shifts is unsure by about that much, and those from the blank were mostly more negative than the measured ones.", "threshold_shift_of_all_cells_V": {"mean": -0.463, "standard_error": 0.065, "cells": 123, "mean_from_the_stack_with_no_layer": -0.201}, "r2SCAN": {"vacuum_step_hafnia_less_silica_eV": -0.931, "slab_gap_eV": 0.752, "highest_filled_state_shares": {"O": 0.94, "Si": 0.0, "Hf": 0.04, "Ce": 0.01, "Ga": 0.01}, "lowest_empty_state_shares": {"O": 0.05, "Si": 0.0, "Hf": 0.0, "Ce": 0.95, "Ga": 0.0}, "threshold_shift_V": -0.729, "largest_force_left_eV_per_angstrom": 1.161, "dopants": {"Ce": {"effective_coordination_number": 5.11, "oxygen_bond_angstrom": 2.234, "share_of_its_oxygens_on_Si": 0.37, "share_of_its_oxygens_on_Hf": 0.63}, "Ga": {"effective_coordination_number": 4.32, "oxygen_bond_angstrom": 1.903, "share_of_its_oxygens_on_Si": 0.44, "share_of_its_oxygens_on_Hf": 0.56}}, "Si_O_Si_bridges": 41, "oxygens_on_one_Si": 14, "O_O_bonds": 0}, "structure_from_the_learned_potentials": {"cell_angstrom": [10.5, 10.5, 29.0], "elements": "O O O O O O Si O O O O Si O Si O O O O O O Si Si O O O Si O O Si Si O O Si O O O Si Si O O O Si O Si O Si O O O O O Si Si Si O O Si Si O Si O Si O Si O O O Si O O O Si O Hf Hf O O Hf O Hf Hf O O Hf O O Hf O O O O O Hf Hf Hf O O O O O O Hf O Hf O O O Hf O Hf O Hf Hf Hf O O Hf O O O O O O Hf O O O O O O O O Hf O O O Hf Hf O O Hf Hf O O O O Ce O O O Ce O O Ce Ce O Ga Ga O O O Ce O O Ce O O", "tags": "01110010100100101010101110010100001011001011010001100111001001001101110112221122112222222111111122212222122211122111112121111222112112212122211111111111111111111111111", "positions_angstrom": [[5.513, 0.102, 5.448], [9.436, 0.799, 9.728], [9.896, 6.028, 12.061], [5.958, 7.183, 10.496], [1.048, 9.253, 6.211], [4.401, 6.578, 8.336], [4.356, 3.589, 9.577], [0.268, 1.223, 5.406], [7.682, 1.307, 11.851], [9.171, 1.807, 7.393], [7.974, 6.078, 5.278], [9.628, 3.565, 14.647], [6.774, 4.021, 6.257], [9.333, 6.546, 8.02], [10.091, 7.27, 15.148], [2.059, 8.61, 8.525], [1.93, 7.625, 20.133], [5.366, 3.629, 8.338], [9.477, 6.594, 9.608], [2.837, 3.448, 8.898], [4.985, 7.741, 9.312], [8.251, 4.642, 6.057], [7.379, 5.295, 11.466], [0.599, 4.909, 18.328], [9.363, 2.044, 15.139], [6.03, 10.327, 8.462], [4.247, 4.987, 6.294], [6.711, 0.07, 9.912], [10.263, 1.562, 8.545], [2.202, 8.629, 10.134], [8.074, 7.434, 7.465], [4.642, 2.486, 6.039], [9.298, 1.867, 5.772], [9.106, 3.44, 5.335], [8.527, 4.405, 13.74], [2.879, 0.58, 5.946], [8.205, 0.309, 10.704], [0.175, 6.302, 10.66], [4.71, 0.629, 7.921], [7.489, 8.835, 5.351], [1.385, 1.045, 13.091], [4.408, 0.924, 6.331], [3.811, 8.407, 10.23], [1.552, 2.655, 12.804], [7.22, 0.104, 7.408], [5.811, 5.759, 11.288], [5.75, 8.758, 8.224], [9.016, 5.047, 7.446], [2.831, 7.26, 6.39], [1.521, 2.786, 11.202], [1.217, 7.516, 10.79], [1.318, 0.357, 6.327], [1.547, 7.996, 7.117], [1.474, 3.591, 9.811], [4.724, 4.991, 10.32], [1.136, 5.116, 10.161], [7.268, 7.373, 6.032], [4.265, 6.544, 6.714], [8.71, 9.442, 11.443], [5.257, 3.793, 6.726], [1.049, 0.831, 7.864], [3.999, 6.391, 16.914], [5.643, 7.14, 6.072], [7.098, 10.354, 5.796], [4.579, 2.567, 10.821], [1.787, 9.92, 11.017], [0.276, 7.023, 7.4], [2.195, 10.169, 12.605], [5.122, 5.352, 12.705], [0.234, 3.019, 8.999], [8.124, 0.929, 5.134], [8.407, 5.648, 12.672], [2.258, 2.359, 19.964], [0.593, 1.993, 23.435], [0.594, 7.248, 23.433], [5.846, 3.146, 23.857], [9.518, 10.146, 20.183], [4.292, 0.282, 16.48], [9.347, 8.397, 23.858], [9.344, 9.833, 22.329], [0.551, 1.134, 19.784], [5.362, 0.001, 14.698], [2.339, 8.395, 23.859], [7.593, 7.249, 23.438], [7.593, 0.744, 21.849], [4.093, 0.743, 21.846], [2.344, 4.582, 22.336], [5.844, 8.397, 23.866], [9.344, 5.955, 23.807], [3.387, 1.748, 17.81], [9.214, 7.361, 19.732], [0.747, 10.282, 18.263], [9.408, 9.008, 18.439], [2.311, 8.857, 18.664], [7.718, 0.983, 19.474], [7.96, 7.948, 17.308], [7.597, 3.47, 22.042], [4.094, 5.995, 21.851], [0.597, 5.986, 21.854], [7.933, 10.068, 14.236], [0.595, 3.46, 22.044], [4.093, 7.246, 23.438], [5.841, 0.706, 23.803], [2.343, 9.83, 22.328], [9.556, 4.405, 16.054], [0.594, 8.71, 22.035], [2.346, 5.953, 23.808], [5.845, 4.586, 22.332], [3.712, 7.188, 18.345], [3.909, 1.09, 19.692], [3.867, 4.803, 17.343], [5.843, 9.834, 22.334], [9.347, 4.584, 22.335], [5.983, 8.482, 18.108], [7.24, 9.491, 19.314], [2.988, 1.252, 15.237], [2.222, 3.676, 18.315], [4.27, 9.808, 18.551], [2.342, 3.142, 23.864], [5.817, 1.438, 19.825], [4.094, 3.468, 22.047], [6.18, 10.11, 16.939], [0.615, 7.797, 17.839], [7.51, 6.026, 19.779], [0.476, 2.387, 18.042], [9.343, 0.703, 23.802], [4.095, 8.717, 22.049], [0.593, 0.736, 21.85], [7.972, 5.27, 17.96], [9.322, 2.223, 19.929], [7.593, 5.996, 21.854], [9.261, 4.81, 20.187], [1.398, 8.156, 15.487], [9.344, 3.145, 23.861], [5.842, 5.955, 23.806], [1.952, 3.36, 16.225], [7.594, 2.0, 23.431], [0.5, 6.36, 19.71], [7.593, 8.717, 22.047], [2.342, 0.701, 23.8], [4.093, 1.996, 23.432], [9.302, 3.678, 18.366], [2.342, 10.246, 20.219], [8.728, 0.224, 17.584], [2.854, 6.76, 15.824], [7.745, 2.454, 17.907], [0.974, 1.087, 16.178], [0.412, 3.443, 13.646], [1.629, 8.933, 13.552], [2.93, 3.395, 13.251], [8.272, 6.313, 15.96], [2.626, 9.448, 16.543], [0.104, 9.83, 15.484], [9.302, 8.905, 13.471], [7.471, 1.088, 16.034], [7.947, 6.917, 13.585], [4.296, 5.996, 19.921], [4.591, 3.59, 12.39], [5.45, 2.554, 13.625], [3.777, 10.374, 12.562], [5.833, 4.817, 20.217], [5.802, 0.546, 12.821], [2.653, 4.989, 19.973], [5.87, 7.249, 19.724], [3.883, 3.247, 15.451], [5.426, 2.087, 16.281], [5.528, 6.907, 16.629]]}, "structure_after_r2SCAN": {"cell_angstrom": [10.5, 10.5, 29.0], "elements": "O O O O O O Si O O O O Si O Si O O O O O O Si Si O O O Si O O Si Si O O Si O O O Si Si O O O Si O Si O Si O O O O O Si Si Si O O Si Si O Si O Si O Si O O O Si O O O Si O Hf Hf O O Hf O Hf Hf O O Hf O O Hf O O O O O Hf Hf Hf O O O O O O Hf O Hf O O O Hf O Hf O Hf Hf Hf O O Hf O O O O O O Hf O O O O O O O O Hf O O O Hf Hf O O Hf Hf O O O O Ce O O O Ce O O Ce Ce O Ga Ga O O O Ce O O Ce O O", "tags": "01110010100100101010101110010100001011001011010001100111001001001101110112221122112222222111111122212222122211122111112121111222112112212122211111111111111111111111111", "positions_angstrom": [[5.513, 0.102, 5.448], [9.453, 0.723, 9.656], [10.021, 6.111, 12.058], [5.959, 7.174, 10.471], [1.048, 9.253, 6.211], [4.401, 6.578, 8.336], [4.36, 3.57, 9.553], [0.268, 1.223, 5.406], [7.871, 1.308, 11.757], [9.171, 1.807, 7.393], [7.974, 6.078, 5.278], [10.025, 3.789, 14.59], [6.774, 4.021, 6.257], [9.333, 6.546, 8.02], [10.367, 7.522, 15.08], [2.059, 8.61, 8.525], [2.635, 7.834, 19.817], [5.366, 3.629, 8.338], [9.508, 6.626, 9.607], [2.837, 3.448, 8.898], [4.969, 7.752, 9.306], [8.251, 4.642, 6.057], [7.499, 5.39, 11.512], [1.3, 5.086, 18.087], [9.996, 2.238, 15.095], [6.03, 10.327, 8.462], [4.247, 4.987, 6.294], [6.729, 0.018, 9.922], [10.263, 1.562, 8.545], [2.214, 8.708, 10.124], [8.074, 7.434, 7.465], [4.642, 2.486, 6.039], [9.298, 1.867, 5.772], [9.106, 3.44, 5.335], [8.741, 4.489, 13.786], [2.879, 0.58, 5.946], [8.266, 0.241, 10.636], [0.236, 6.349, 10.622], [4.71, 0.629, 7.921], [7.489, 8.835, 5.351], [1.58, 1.22, 13.152], [4.408, 0.924, 6.331], [3.814, 8.432, 10.244], [1.787, 2.815, 12.761], [7.22, 0.104, 7.408], [5.902, 5.778, 11.313], [5.75, 8.758, 8.224], [9.016, 5.047, 7.446], [2.831, 7.26, 6.39], [1.654, 2.836, 11.178], [1.246, 7.589, 10.809], [1.318, 0.357, 6.327], [1.547, 7.996, 7.117], [1.477, 3.616, 9.79], [4.806, 4.926, 10.391], [1.177, 5.165, 10.085], [7.268, 7.373, 6.032], [4.265, 6.544, 6.714], [8.766, 9.372, 11.374], [5.257, 3.793, 6.726], [1.049, 0.831, 7.864], [4.69, 6.614, 16.663], [5.643, 7.14, 6.072], [7.098, 10.354, 5.796], [4.642, 2.492, 10.711], [1.789, 10.02, 10.984], [0.276, 7.023, 7.4], [2.352, 10.358, 12.515], [5.283, 5.324, 12.745], [0.213, 3.01, 9.046], [8.124, 0.929, 5.134], [8.551, 5.723, 12.705], [2.933, 2.587, 19.752], [1.383, 2.164, 23.207], [1.384, 7.419, 23.205], [6.636, 3.317, 23.629], [10.184, 10.279, 19.976], [4.974, 0.26, 16.113], [10.137, 8.569, 23.63], [10.134, 10.004, 22.101], [1.25, 1.336, 19.601], [5.53, -0.613, 14.367], [3.128, 8.566, 23.631], [8.383, 7.42, 23.21], [8.383, 0.915, 21.621], [4.883, 0.915, 21.619], [3.134, 4.753, 22.108], [6.634, 8.568, 23.638], [10.134, 6.126, 23.579], [4.122, 2.143, 17.548], [10.069, 7.574, 19.616], [1.453, 10.488, 18.09], [10.272, 9.136, 18.28], [3.056, 9.118, 18.448], [8.311, 1.256, 19.426], [8.496, 8.042, 17.647], [8.387, 3.641, 21.814], [4.883, 6.166, 21.623], [1.386, 6.158, 21.626], [8.415, 10.23, 14.108], [1.385, 3.632, 21.816], [4.883, 7.417, 23.21], [6.63, 0.877, 23.575], [3.132, 10.002, 22.1], [10.06, 4.666, 15.947], [1.383, 8.882, 21.807], [3.136, 6.124, 23.58], [6.635, 4.757, 22.104], [4.567, 7.532, 18.056], [4.628, 1.419, 19.438], [4.494, 5.03, 17.088], [6.633, 10.005, 22.106], [10.137, 4.755, 22.108], [6.544, 8.767, 18.165], [7.164, 9.983, 19.655], [3.632, 1.373, 15.001], [2.914, 3.847, 18.05], [4.901, 10.153, 18.232], [3.131, 3.314, 23.637], [6.46, 2.067, 19.561], [4.884, 3.64, 21.819], [6.838, 9.992, 16.529], [1.328, 8.003, 17.509], [8.302, 6.318, 19.565], [1.151, 2.541, 17.808], [10.132, 0.874, 23.574], [4.884, 8.888, 21.821], [1.383, 0.908, 21.622], [8.583, 5.391, 17.826], [10.045, 2.423, 19.74], [8.382, 6.167, 21.626], [10.02, 5.015, 19.97], [1.82, 8.285, 15.475], [10.134, 3.316, 23.634], [6.632, 6.126, 23.578], [2.549, 3.519, 15.949], [8.384, 2.171, 23.203], [1.294, 6.454, 19.558], [8.383, 8.888, 21.819], [3.132, 0.872, 23.572], [4.882, 2.167, 23.204], [9.997, 3.862, 18.159], [3.104, 10.464, 19.992], [9.105, 0.189, 17.748], [3.449, 7.028, 15.68], [8.484, 2.615, 17.645], [1.653, 1.23, 15.929], [0.726, 3.787, 13.5], [1.843, 9.12, 13.477], [3.219, 3.435, 13.183], [8.548, 6.504, 15.954], [3.137, 9.655, 16.299], [0.496, 9.991, 15.624], [9.638, 8.923, 13.316], [8.214, 1.094, 15.959], [8.174, 7.03, 13.607], [5.108, 6.093, 19.719], [4.793, 3.563, 12.204], [5.76, 2.573, 13.405], [3.897, 10.671, 12.304], [6.642, 4.976, 20.006], [5.985, 0.522, 12.69], [3.4, 5.208, 19.703], [6.556, 7.355, 19.612], [4.512, 3.331, 15.267], [6.165, 1.907, 15.827], [6.253, 6.939, 16.314]]}, "run_times": ["melt and quench of 2 cells with the learned potential PET-MAD, 64 runs (167 atoms): 2,063 to 5,001 s each on 4 vCPUs (AMD EPYC, Intel Xeon).", "r²SCAN relaxation, 128 runs (167 atoms): 434 to 13,799 s each on 16 vCPUs (AMD EPYC, Intel Xeon).", "HSE06 single point, 4 runs (167 atoms): 563 to 1,136 s each on 16 vCPUs (AMD EPYC, Intel Xeon)."]}